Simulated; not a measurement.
{"material": "Sr(001) on Ti₂N(110) (anti-rutile structure)", "family": "metal films on conducting carbides and nitrides", "design": {"metal": "Sr(001)", "substrate": "Ti2N(110)"}, "interface": "Sr(001) on Ti₂N(110) (anti-rutile structure)", "metal_structure": "fcc", "model": "A clean film on a clean face, at 0 K. It is strained to a common cell with at least six of its atoms to a layer, and never to a smaller one or a multiple of that, even where the two lattices match, so it usually meets the face at many different sites. The work of adhesion is the work to part them, or twice the metal's surface energy if that is less. The contact angle follows from it by the Young–Dupré equation.", "method": "r²SCAN+rVV10 with PAW at 450 eV, in the DFT code. The learned potential PET-MAD searched for the face's reconstruction and the film's placing, and DFT relaxed the lowest that it found, with the ceramic's lower half held and the film's outer layers rigid. There is no dipole correction. Each material's crystal and surface energy, and an insulator's band edges, were calculated once beforehand, and aren't among this design's timed runs.", "check_against_measurements": {"summary": "The work of adhesion was compared with published wetting, mostly read at second hand (Samsonov 1980, Xiao 1996, Nicholas 1998, Frage 2002, and others). Nearly all is of liquid drops, whose works were divided by 0.78, the median ratio of the liquids' measured tensions to the calculated surface energies. Only six pairs on these crystals were scored, too few for a verdict. Changes between Ag, Cu, Co and Ni on TiN were 0.89 J/m² off, against 1.68 for predicting none. The one change of substrate was 2.7 J/m² off, against a single doubtful angle for Co on ZrN, so the least change is supported only for a change of metal. On TiN and TiC, Ag, Cu, Co and Sn came out 0.5 to 1.2 J/m² too high. Pairs that reacted in the laboratory or were disputed were left out, though some are allowed here, such as Co on TiC. The angle was not scored, and the height is unchecked. Those six are all on the rock salt structure. Two that were found later, Cu on Mo₂C and Ag on Ti₂SnC, were missed by 0.1 and 0.2 J/m². The second was calculated to wet fully, so its value is just twice silver's surface energy. The other structures are unchecked, as are films of Sb, Bi and compounds.", "properties": {"work of adhesion": {"bar": "missed, with an error in a change of 1.30 J/m² where at most 0.45 was allowed, on 4 independent changes where 8 were needed", "least_change_taken_as_resolved": "1.5 J/m²"}}}, "work_of_adhesion_J_per_m2": 0.84, "work_to_part_J_per_m2": 1.48, "work_to_part_before_sides_relax_J_per_m2": 1.72, "work_to_part_by_PET_MAD_J_per_m2": 1.21, "given_back_as_sides_relax_J_per_m2": {"film": 0.19, "ceramic": 0.06}, "contact_angle_degrees": 0, "metal_surface_energy_J_per_m2": 0.42, "ceramic_surface_energy_mean_of_both_faces_J_per_m2": 2.87, "first_layer_above_highest_ceramic_atom_angstrom": 2.19, "first_layer_to_nearest_ceramic_atom": {"Sr–Ti": {"least_angstrom": 3.02, "mean_angstrom": 3.18, "film_atoms": 7, "film_atoms_near_the_least": 6, "near_means_within_angstrom": 0.35}, "Sr–N": {"least_angstrom": 2.74, "mean_angstrom": 3.69, "film_atoms": 7, "film_atoms_near_the_least": 3, "near_means_within_angstrom": 0.35}}, "in_the_top_angstrom_of_a_cell_of_the_bare_face": "1 Ti", "area_angstrom2": 126.1, "film_principal_strains": [-0.0047, -0.0158], "angle_as_laid_between_film_shortest_in_plane_bond_and_face_shortest_repeat_degrees": 44.7, "k_mesh": [4, 1, 1], "crystals": ["Ti₂N is indexed in P42/mnm, with a = 4.925 Å, c = 3.019 Å, as DFT relaxed it. It started from the Crystallography Open Database's entry 1100031, which PET-MAD relaxed first."], "structure_relaxed_by_PET_MAD": {"cell_angstrom": [[0.0, -6.037, 0.0], [20.895, -3.019, 0.0], [0.0, 0.0, 32.407]], "elements": ["Ti", "Ti", "Ti", "Ti", "Ti", "Ti", "N", "N", "N", "N", "N", "N", "Ti", "Ti", "Ti", "Ti", "Ti", "Ti", "Ti", "Ti", "Ti", "Ti", "Ti", "Ti", "N", "N", "N", "N", "N", "N", "Ti", "Ti", "Ti", "Ti", "Ti", "Ti", "Ti", "Ti", "Ti", "Ti", "Ti", "Ti", "Ti", "Ti", "Ti", "Ti", "Ti", "Ti", "Ti", "Ti", "Ti", "Ti", "Ti", "Ti", "N", "N", "N", "N", "N", "N", "N", "N", "N", "N", "N", "N", "Ti", "Ti", "Ti", "Ti", "Ti", "Ti", "Ti", "Ti", "Ti", "Ti", "Ti", "Ti", "N", "N", "N", "N", "N", "N", "Ti", "Ti", "Ti", "Ti", "Ti", "Ti", "Ti", "Ti", "Ti", "Ti", "Ti", "Ti", "N", "N", "N", "N", "N", "N", "Ti", "Ti", "Ti", "Ti", "Ti", "Ti", "Sr", "Sr", "Sr", "Sr", "Sr", "Sr", "Sr", "Sr", "Sr", "Sr", "Sr", "Sr", "Sr", "Sr", "Sr", "Sr", "Sr", "Sr", "Sr", "Sr", "Sr", "Sr", "Sr", "Sr", "Sr", "Sr", "Sr", "Sr"], "positions_angstrom": [[10.447, -6.04, 5.5], [3.482, -6.04, 5.5], [10.447, -3.021, 5.5], [3.482, -3.021, 5.5], [17.412, -6.04, 5.5], [17.412, -3.021, 5.5], [10.446, -4.53, 6.791], [3.481, -4.53, 6.791], [10.446, -1.511, 6.791], [3.481, -1.511, 6.791], [17.411, -4.53, 6.791], [17.411, -7.548, 6.791], [8.34, -4.53, 6.793], [1.375, -4.53, 6.793], [8.34, -1.511, 6.793], [1.375, -1.511, 6.793], [15.305, -4.53, 6.793], [15.305, -7.548, 6.793], [12.552, -4.53, 6.791], [5.587, -4.53, 6.791], [12.552, -7.548, 6.791], [5.587, -1.511, 6.791], [19.517, -4.53, 6.791], [19.517, -7.548, 6.791], [13.929, -6.039, 6.722], [6.964, -6.039, 6.722], [13.929, -3.02, 6.722], [6.964, -3.02, 6.722], [20.894, -6.039, 6.722], [20.894, -3.02, 6.722], [10.447, -6.038, 8.202], [3.482, -6.038, 8.202], [10.447, -3.02, 8.202], [3.482, -3.02, 8.202], [17.412, -6.038, 8.202], [17.412, -3.02, 8.202], [13.929, -6.037, 8.864], [6.964, -6.037, 8.864], [13.929, -3.019, 8.864], [6.964, -3.019, 8.864], [20.894, -6.037, 8.864], [20.894, -3.019, 8.864], [11.863, -4.528, 10.272], [4.898, -4.528, 10.272], [11.863, -7.546, 10.272], [4.898, -1.509, 10.272], [18.828, -4.528, 10.272], [18.828, -7.546, 10.272], [9.032, -4.528, 10.272], [2.067, -4.528, 10.272], [9.032, -1.509, 10.272], [2.067, -1.509, 10.272], [15.997, -4.528, 10.272], [15.997, -7.546, 10.272], [13.93, -4.528, 10.272], [6.965, -4.528, 10.272], [13.93, -7.546, 10.272], [6.965, -1.509, 10.272], [0.0, -1.509, 10.272], [0.0, -4.528, 10.272], [10.447, -6.037, 10.272], [3.482, -6.037, 10.272], [10.447, -3.019, 10.272], [3.482, -3.019, 10.272], [17.412, -6.037, 10.272], [17.412, -3.019, 10.272], [13.933, -6.034, 11.698], [6.958, -6.037, 11.693], [13.933, -3.021, 11.68], [6.947, -3.019, 11.672], [0.011, -3.018, 11.693], [0.022, -0.001, 11.67], [10.461, -6.029, 12.344], [3.486, -6.039, 12.361], [10.465, -3.026, 12.334], [3.482, -3.02, 12.362], [17.401, -6.03, 12.344], [17.397, -3.026, 12.334], [10.453, -4.54, 13.788], [3.479, -4.527, 13.794], [10.455, -1.485, 13.764], [3.483, -1.508, 13.795], [17.404, -4.542, 13.789], [17.403, -7.523, 13.763], [8.358, -4.524, 13.688], [1.372, -4.536, 13.76], [8.365, -1.516, 13.665], [1.372, -1.507, 13.771], [15.31, -4.522, 13.769], [15.318, -7.554, 13.7], [12.549, -4.521, 13.766], [5.591, -4.525, 13.772], [12.542, -7.553, 13.698], [5.593, -1.517, 13.763], [19.501, -4.524, 13.685], [19.494, -7.553, 13.663], [13.931, -6.044, 13.868], [6.985, -6.041, 13.868], [13.931, -3.014, 13.81], [6.976, -3.019, 13.79], [-0.019, -3.023, 13.867], [-0.009, -0.0, 13.787], [10.512, -6.036, 15.142], [3.616, -6.033, 15.119], [10.347, -2.992, 15.047], [3.345, -3.013, 15.12], [17.346, -6.038, 15.142], [17.519, -2.994, 15.046], [16.715, -9.467, 17.928], [13.908, -12.446, 16.667], [11.114, -9.46, 17.938], [22.821, -9.24, 17.709], [20.238, -12.192, 16.688], [28.503, -9.188, 16.685], [25.933, -12.26, 17.707], [16.908, -12.392, 20.755], [13.926, -9.369, 20.848], [10.949, -6.356, 20.758], [22.863, -12.318, 20.781], [19.902, -9.325, 20.714], [28.846, -12.348, 20.716], [25.892, -9.298, 20.772], [16.909, -9.337, 23.874], [13.924, -12.355, 23.874], [10.939, -9.337, 23.874], [22.879, -9.337, 23.874], [19.894, -12.355, 23.874], [28.849, -9.337, 23.874], [25.864, -12.355, 23.874], [16.909, -12.355, 26.907], [13.924, -9.337, 26.907], [10.939, -6.318, 26.907], [22.879, -12.355, 26.907], [19.894, -9.337, 26.907], [28.849, -12.355, 26.907], [25.864, -9.337, 26.907]]}, "structure_relaxed_by_DFT": {"cell_angstrom": [[0.0, -6.037, 0.0], [20.895, -3.019, 0.0], [0.0, 0.0, 32.407]], "elements": ["Ti", "Ti", "Ti", "Ti", "Ti", "Ti", "N", "N", "N", "N", "N", "N", "Ti", "Ti", "Ti", "Ti", "Ti", "Ti", "Ti", "Ti", "Ti", "Ti", "Ti", "Ti", "N", "N", "N", "N", "N", "N", "Ti", "Ti", "Ti", "Ti", "Ti", "Ti", "Ti", "Ti", "Ti", "Ti", "Ti", "Ti", "Ti", "Ti", "Ti", "Ti", "Ti", "Ti", "Ti", "Ti", "Ti", "Ti", "Ti", "Ti", "N", "N", "N", "N", "N", "N", "N", "N", "N", "N", "N", "N", "Ti", "Ti", "Ti", "Ti", "Ti", "Ti", "Ti", "Ti", "Ti", "Ti", "Ti", "Ti", "N", "N", "N", "N", "N", "N", "Ti", "Ti", "Ti", "Ti", "Ti", "Ti", "Ti", "Ti", "Ti", "Ti", "Ti", "Ti", "N", "N", "N", "N", "N", "N", "Ti", "Ti", "Ti", "Ti", "Ti", "Ti", "Sr", "Sr", "Sr", "Sr", "Sr", "Sr", "Sr", "Sr", "Sr", "Sr", "Sr", "Sr", "Sr", "Sr", "Sr", "Sr", "Sr", "Sr", "Sr", "Sr", "Sr", "Sr", "Sr", "Sr", "Sr", "Sr", "Sr", "Sr"], "positions_angstrom": [[10.447, -6.04, 5.5], [3.482, -6.04, 5.5], [10.447, -3.021, 5.5], [3.482, -3.021, 5.5], [17.412, -6.04, 5.5], [17.412, -3.021, 5.5], [10.446, -4.53, 6.791], [3.481, -4.53, 6.791], [10.446, -1.511, 6.791], [3.481, -1.511, 6.791], [17.411, -4.53, 6.791], [17.411, -7.548, 6.791], [8.34, -4.53, 6.793], [1.375, -4.53, 6.793], [8.34, -1.511, 6.793], [1.375, -1.511, 6.793], [15.305, -4.53, 6.793], [15.305, -7.548, 6.793], [12.552, -4.53, 6.791], [5.587, -4.53, 6.791], [12.552, -7.548, 6.791], [5.587, -1.511, 6.791], [19.517, -4.53, 6.791], [19.517, -7.548, 6.791], [13.929, -6.039, 6.722], [6.964, -6.039, 6.722], [13.929, -3.02, 6.722], [6.964, -3.02, 6.722], [20.894, -6.039, 6.722], [20.894, -3.02, 6.722], [10.447, -6.038, 8.202], [3.482, -6.038, 8.202], [10.447, -3.02, 8.202], [3.482, -3.02, 8.202], [17.412, -6.038, 8.202], [17.412, -3.02, 8.202], [13.929, -6.037, 8.864], [6.964, -6.037, 8.864], [13.929, -3.019, 8.864], [6.964, -3.019, 8.864], [20.894, -6.037, 8.864], [20.894, -3.019, 8.864], [11.863, -4.528, 10.272], [4.898, -4.528, 10.272], [11.863, -7.546, 10.272], [4.898, -1.509, 10.272], [18.828, -4.528, 10.272], [18.828, -7.546, 10.272], [9.032, -4.528, 10.272], [2.067, -4.528, 10.272], [9.032, -1.509, 10.272], [2.067, -1.509, 10.272], [15.997, -4.528, 10.272], [15.997, -7.546, 10.272], [13.93, -4.528, 10.272], [6.965, -4.528, 10.272], [13.93, -7.546, 10.272], [6.965, -1.509, 10.272], [0.0, -1.509, 10.272], [0.0, -4.528, 10.272], [10.447, -6.037, 10.272], [3.482, -6.037, 10.272], [10.447, -3.019, 10.272], [3.482, -3.019, 10.272], [17.412, -6.037, 10.272], [17.412, -3.019, 10.272], [13.929, -6.037, 11.694], [6.955, -6.038, 11.694], [13.929, -3.019, 11.679], [6.949, -3.02, 11.672], [0.01, -3.019, 11.694], [0.016, -0.001, 11.672], [10.459, -6.032, 12.34], [3.484, -6.039, 12.357], [10.462, -3.025, 12.332], [3.48, -3.02, 12.357], [17.399, -6.032, 12.34], [17.396, -3.025, 12.332], [10.449, -4.544, 13.752], [3.478, -4.53, 13.779], [10.453, -1.489, 13.745], [3.485, -1.511, 13.779], [17.409, -4.543, 13.752], [17.404, -7.526, 13.746], [8.351, -4.517, 13.695], [1.37, -4.536, 13.766], [8.356, -1.522, 13.673], [1.373, -1.506, 13.777], [15.31, -4.518, 13.767], [15.314, -7.558, 13.709], [12.547, -4.519, 13.767], [5.591, -4.526, 13.776], [12.543, -7.559, 13.71], [5.593, -1.518, 13.766], [19.507, -4.518, 13.696], [19.502, -7.561, 13.672], [13.929, -6.04, 13.878], [6.98, -6.04, 13.888], [13.929, -3.017, 13.818], [6.968, -3.019, 13.798], [-0.017, -3.022, 13.888], [-0.005, -0.001, 13.798], [10.5, -6.036, 15.106], [3.608, -6.036, 15.096], [10.334, -3.007, 15.021], [3.356, -3.018, 15.096], [17.357, -6.035, 15.106], [17.523, -3.005, 15.021], [16.682, -9.406, 17.905], [13.932, -12.391, 16.604], [11.176, -9.403, 17.903], [22.79, -9.23, 17.651], [20.266, -12.21, 16.684], [28.483, -9.188, 16.684], [25.96, -12.25, 17.652], [16.902, -12.384, 20.688], [13.926, -9.36, 20.876], [10.949, -6.346, 20.687], [22.861, -12.318, 20.714], [19.888, -9.333, 20.698], [28.86, -12.35, 20.7], [25.89, -9.299, 20.709], [16.909, -9.341, 23.83], [13.924, -12.36, 23.83], [10.94, -9.341, 23.83], [22.879, -9.341, 23.83], [19.894, -12.36, 23.83], [28.849, -9.341, 23.83], [25.864, -12.36, 23.83], [16.909, -12.36, 26.862], [13.924, -9.341, 26.862], [10.94, -6.323, 26.862], [22.879, -12.36, 26.862], [19.894, -9.341, 26.862], [28.849, -12.36, 26.862], [25.864, -9.341, 26.862]]}, "work_of_adhesion_is_capped": "The calculated work to part is larger than the metal's own work of cohesion, so the work of adhesion is the latter. The work to part is the interface's, and a margin of under about 0.1 J/m² doesn't settle which would break first.", "run_times": ["search of a film's placings with PET-MAD (136 atoms): 191 s on 16 vCPUs (AMD EPYC).", "r²SCAN+rVV10 relaxation of a slab, 5 runs (28 to 136 atoms): 27 to 165 s each on 16 vCPUs (AMD EPYC)."]}